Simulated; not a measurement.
{"formula": "RbAgMnCl4", "space_group": "P2_1/m", "property": "magnetic ground state among collinear orders", "method": {"name": "r²SCAN+U+rVV10 (U = 1.7 eV on Mn)", "program": "dft", "known_error": "On oxides and halides with a U in our tests, it told rightly whether a magnet has a net moment or is an antiferromagnet in 158 of 184, missed measured ordered moments by 0.3 μB on average, and gave an order to 10 of 11 that really have none. Its competing phases and elements may have used any of our builds. Put on one zero, their energies agreed within 0.13 meV per atom in nine of ten, but about one magnetic run in fifty ended in another state."}, "notes": ["The moments are spins alone, and a site's is that within a sphere whose radius is about 0.4 of its atom's shortest bond.", "A label such as Cl1 counts that element's sites, in the structure's order.", "In our tests on five chlorides and bromides, the gap in r²SCAN with a U was up to 1.5 eV too narrow."], "caution": "Some of these results are doubtful; see the notes after them.", "values": {"magnetic_order": "antiferromagnetic", "kind_of_order_is_decided_in_this_method": true, "net_moment_μB_per_formula_unit": 0.0, "site_moments_μB": {"Mn": [4.3, -4.3], "Cl1": [0.04, -0.04], "Cl3": [0.04, -0.04]}, "list_of_orders": [{"order": "the ground state's order (spins opposed in all of the Mn–Mn pairs at 5.22 Å, all at 5.87 Å, none at 6.26 Å and all at 6.74 Å)", "energy_meV_per_magnetic_atom": -1.8}, {"order": "spins opposed in all of the Mn–Mn pairs at 5.22 Å, none at 5.87 Å, all at 6.26 Å and all at 6.74 Å", "energy_meV_per_magnetic_atom": -1.5}, {"order": "spins opposed in all of the Mn–Mn pairs at 5.22 Å, all at 5.87 Å, none at 6.26 Å and none at 6.74 Å", "energy_meV_per_magnetic_atom": -1.3}, {"order": "spins opposed in half of the Mn–Mn pairs at 5.22 Å, half at 5.87 Å, all at 6.26 Å and half at 6.74 Å", "energy_meV_per_magnetic_atom": -1.2}, {"order": "parallel spins", "energy_meV_per_magnetic_atom": 0}]}, "structure": {"cell": {"a": 6.255, "b": 6.993, "c": 8.875, "beta": 105.9}, "sites": [["Rb", "2e", 0.2614, 0.25, 0.442], ["Ag", "2e", 0.3279, 0.25, 0.9744], ["Mn", "2e", 0.729, 0.25, 0.829], ["Cl", "2e", 0.8486, 0.25, 0.6009], ["Cl", "2e", 0.9837, 0.25, 0.077], ["Cl", "4f", 0.4565, -0.0007, 0.7852]], "relaxed_in": "r²SCAN+U+rVV10 (U = 1.7 eV on Mn)", "starting_structure": "a calculated one from the Alexandria database"}, "ground_state": {"method": "r²SCAN+U+rVV10", "program": "dft", "energy_above_hull_meV_per_atom": 73}, "notes_on_the_results": {"notes": ["By their coarse meshes of k-points, the list's energies can be several meV off.", "Spins are opposed in all of the Mn–Mn pairs at 5.22 Å and in all at 5.87 Å. The spins form alternating (010) layers, 3.5 Å apart.", "This is the lowest state found from ten collinear starts. The list's distances and energies, per Mn, are from rougher runs with fewer k-points, on the structure relaxed from parallel spins. With the full k-points, and relaxed only where that promised a gain, this state lies 1.8 meV per Mn below parallel spins. Relaxing this order promised next to no gain, so its structure is the one to which the parallel start relaxed. The list leaves out further states, from −1.2 up."]}}